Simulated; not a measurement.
{"formula": "Ba4Sn3VO12", "space_group": "I4/mmm", "property": "magnetic ground state among collinear orders", "method": {"name": "r²SCAN+U (U = 1 eV on V)", "program": "dft", "known_error": "On oxides and halides with a U in our tests, it told rightly whether a magnet has a net moment or is an antiferromagnet in 158 of 184, missed measured ordered moments by 0.3 μB on average, and gave an order to 10 of 11 that really have none. Its competing phases and elements may have used any of our builds. Put on one zero, their energies agreed within 0.13 meV per atom in nine of ten, but about one magnetic run in fifty ended in another state."}, "notes": ["The moments are spins alone, and a site's is that within a sphere whose radius is about 0.4 of its atom's shortest bond.", "A label such as O2 counts that element's sites, in the structure's order.", "The values with spin–orbit coupling rest on a further run, with no atom moved and the spins started along c. All the others leave it out.", "A U can give moments to a compound with one d electron that really has none, as it does the metal SrVO₃, and VO₂, whose ions really pair.", "With a U, an order of the d orbitals can distort a crystal far more than it really does."], "caution": "Some of these results are doubtful; see the notes after them.", "values": {"magnetic_order": "ferromagnetic", "kind_of_order_is_decided_in_this_method": false, "net_moment_μB_per_formula_unit": 1.0, "magnetisation_T": 0.043, "site_moments_μB": {"V": 0.82, "O2": -0.04}, "with_spin_orbit": {"sizes_of_spin_moments_μB": {"V": 0.82}, "net_spin_moment_μB_per_formula_unit": 1.0}, "without_it_on_the_same_k_points": {"sizes_of_spin_moments_μB": {"V": 0.82}, "net_spin_moment_μB_per_formula_unit": 1.0}, "list_of_orders": [{"order": "spins opposed in half of the V–V pairs at 7.08 Å", "energy_meV_per_magnetic_atom": -0.1}, {"order": "parallel spins", "energy_meV_per_magnetic_atom": 0}, {"order": "spins opposed in all of the V–V pairs at 7.08 Å", "energy_meV_per_magnetic_atom": 0.0}, {"order": "no moments", "energy_meV_per_magnetic_atom": 833}]}, "structure": {"cell": {"a": 8.209, "c": 8.122}, "sites": [["Ba", "8f", 0.25, 0.25, 0.25], ["Sn", "2a", 0, 0, 0], ["Sn", "4c", 0, 0.5, 0], ["V", "2b", 0, 0, 0.5], ["O", "4d", 0, 0.5, 0.25], ["O", "4e", 0, 0, 0.265], ["O", "8i", 0.2476, 0, 0], ["O", "8j", 0.2535, 0.5, 0]], "relaxed_in": "r²SCAN+U (U = 1 eV on V)", "starting_structure": "a calculated one from the Alexandria database"}, "ground_state": {"method": "r²SCAN+U", "program": "dft", "energy_above_hull_meV_per_atom": 49}, "notes_on_the_results": {"notes": ["By their coarse meshes of k-points, the list's energies can be several meV off.", "The crystal's relaxation began in space group Im-3m with 20 atoms in the primitive cell, and didn't keep that symmetry.", "The magnetic order is undecided, since the lowest states are too close to rank with confidence. One of them has opposed spins and no net moment, and the values are for another. The spins lie 7.1 Å or more apart and hardly couple, so they would be paramagnetic at all but the lowest temperatures.", "No state is clearly lower than this one, of those found from four collinear starts. The list's distances and energies, per V, are from rougher runs with fewer k-points, on the structure relaxed from parallel spins. With the full k-points, and relaxed only where that promised a gain, the best other state lies 0.1 meV per V lower. That is so slight that parallel spins are shown by convention. The gap depends on the order: in r²SCAN+U and on the same k-points, another state, with opposed spins and no net moment, has a gap that is 0.08 eV wider. In the list, the state at +833 is a metal.", "The electrons with a U may settle in several states, and this is the lowest that a search found in this cell. The orbitals with a U have less symmetry than the starting structure, and the atoms were free to follow. A run that starts from free atoms' orbitals, with high parallel spins, ends instead in a metal. That lies 20 meV per atom above the lowest state that a search of the orbitals finds, with both on a starting guess that a learned potential had relaxed and DFT hadn't."]}}